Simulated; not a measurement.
{"formula": "Ca2BiF", "space_group": "P2_1/c", "property": "refractive index and optical absorption", "method": {"name": "r²SCAN+rVV10 by independent particles, moved to HSE06's gap, without excitons, local fields, phonons or spin–orbit coupling", "program": "dft", "known_error": "In our tests on 54 crystals with direct gaps over 1.2 eV, it missed the refractive index measured below the gap by 3% on average, while Abbe numbers were about a quarter too high, and absorption near the edge was often only half the measured."}, "notes": ["If p, d or f levels of Bi form a band edge, spin–orbit coupling mixes them, which can brighten a weak or forbidden transition, though not one that parity forbids, and can shrink the spread between polarisations.", "The onsets share the error of HSE06's gap. In our tests on 56 compounds of Tl, Pb or Bi, HSE06 without spin–orbit coupling missed the measured gap by 0.5 eV on average, and was usually too wide.", "Coordinates of k are in the reciprocal axes of the conventional cell.", "The remaining notes are on the crystal's structure and ground state.", "Without spin–orbit coupling, the gap in r²SCAN+rVV10 of a compound of Pb, Bi or Po can be far wider than the real one, as it is in PbTe and Bi₂Te₃.", "With spin–orbit coupling a gap in r²SCAN+rVV10 is usually too narrow, so it needn't be nearer the real one than the gap without."], "caution": "Some of these results are doubtful; see the notes after them.", "structure": {"cell": {"a": 9.001, "b": 6.67, "c": 7.064, "beta": 101.91}, "sites": [["Ca", "4e", 0.0428, 0.2398, 0.3807], ["Ca", "4e", 0.3574, 0.5064, 0.2185], ["Bi", "4e", 0.2821, 0.5113, 0.688], ["F", "4e", 0.0993, 0.0449, 0.6561]], "relaxed_in": "r²SCAN+rVV10", "starting_structure": "a calculated one from the Alexandria database"}, "values": {"refractive_index_at_long_wavelengths": 2.85, "electronic_permittivity": 8.12, "refractive_index_at_589_nm": 3.62, "refractive_index_at_589_nm_by_polarisation": {"along b": 3.53, "at 9° from a": 3.46, "nearly perpendicular to the ab plane": 3.89}, "birefringence_at_long_wavelengths": 0.1, "birefringence_at_589_nm": 0.425, "abbe_number": null, "onset_of_direct_absorption_at_1_per_μm_eV": 1.73, "onset_above_band_gap_eV": 0.17, "onset_of_direct_absorption_at_10_per_μm_eV": 2.01, "direct_absorption_at_589_nm_per_μm": 13, "efficiency_of_an_ideal_solar_cell_0.5_μm_thick_by_direct_absorption_percent": 26.3}, "ground_state": {"method": "r²SCAN+rVV10", "program": "dft", "energy_above_hull_meV_per_atom": 18, "magnetic_order": "none"}, "notes_on_the_results": {"notes": ["Every transition is moved up by 0.07 eV, which makes the least direct gap 1.56 eV, as in HSE06. That is also its band gap.", "The transition across r²SCAN+rVV10's least direct gap, at the zone-boundary point k = (0.5, 0, 0), is forbidden or nearly so: its Kane energy 2|p|²/m is under 0.01 eV. The first transition at that point whose mean Kane energy is 1 eV or more lies 0.21 eV higher.", "Some polarisation reaches 1 per μm at 1.64 eV, and at 2.09 eV all of them do, a spread of 0.45 eV. The first polarisation lies nearly perpendicular to the ab plane and the last nearly perpendicular to the bc plane, 89° apart.", "Up to 9 eV, the mean ε₂, smoothed by 0.1 eV, has a peak of 14 at 3.0 eV.", "Light of 589 nm lies above the direct gap, so the index there is the real part of a complex one, which we haven't tested and which can change fast with the wavelength. The mean index rises by 0.0164 from 656 to 486 nm, for an Abbe number of 159.5, which doesn't count, since the crystal absorbs at or near those wavelengths.", "Sunlight (AM1.5G) offers 26.9 mA/cm² above the band gap of 1.56 eV, of which a film 500 nm thick on a mirror, with no reflection at its front, absorbs 22.8. With only the radiative loss of a perfect absorber with that gap, a film's efficiency would be 26.3%.", "Spin–orbit coupling, which is left out, narrows the least direct gap by 0.43 eV, and may move the onsets by as much. A solar cell's efficiency could be far from this one."]}, "run_times": {"this_property": ["HSE06 single point with band energies (16 atoms, 40 k-points, bands at 4 k-points): 19 s on 32 vCPUs (AMD EPYC).", "r²SCAN+rVV10 single point with independent-particle optics (16 atoms, 36 k-points, 18-point k-mesh for the optics, 199 bands, k·p interpolation between the k-points): 1.8 min on 4 vCPUs (AMD EPYC).", "r²SCAN+rVV10 single point with independent-particle optics (16 atoms, 36 k-points, 1 k-point for the optics, 65 empty bands): 51 s on 4 vCPUs (AMD EPYC).", "Together these used 21 vCPU-minutes."]}}